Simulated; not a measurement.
{"formula": "PtGeSe", "space_group": "P2_1/c", "property": "plasma frequency and Fermi velocity", "method": {"name": "r²SCAN", "program": "The DFT code and BoltzTraP2 26.3.1", "known_error": "In our tests on 28 metals, its plasma frequencies missed the measured ones by 13% in the median and were mostly too high, most of all in the magnets Fe and FeSn, at 1.7 and 2.6 times the measured."}, "notes": ["The remaining notes are on the crystal's structure and ground state.", "The ground state's two gaps alone don't show whether spin–orbit coupling has inverted the bands."], "caution": "Some of these results are doubtful; see the notes after them.", "structure": {"cell": {"a": 6.295, "b": 6.053, "c": 6.202, "beta": 102.58}, "sites": [["Pt", "4e", 0.2398, 0.0105, 0.2502], ["Ge", "4e", 0.1373, 0.1221, 0.8595], ["Se", "4e", 0.3453, 0.6224, 0.1589]], "relaxed_in": "r²SCAN", "starting_structure": "a calculated one from the Alexandria database"}, "values": {"plasma_frequency_eV": null, "rms_fermi_velocity_1e5_m_per_s": null, "resistivity_times_mean_free_path_1e-16_ohm_m2": null}, "ground_state": {"method": "r²SCAN", "program": "dft", "energy_above_hull_meV_per_atom": 22, "magnetic_order": "none"}, "notes_on_the_results": {"notes": ["BoltzTraP2 interpolated the bands from 14200 irreducible k-points. The sums over the Fermi surface are at 300 K, without spin–orbit coupling. The plasma frequency is Drude's, unscreened. All electrons are taken to have one mean free path λ, which isn't calculated. Correlations that make electrons heavier are left out. The figures below failed a check, so they are only a guide, and aren't given as values.", "The plasma frequency is 0.23 eV at 16° from [101], 0.22 along b and 0.21 at 17° from [10−1], with a root mean square of 0.22. The root-mean-square velocity is 2.52 × 10⁵ m/s. On their own k-mesh, these sums have 0.006 states per eV and atom at the Fermi level.", "The resistivity times λ is 2400 × 10⁻¹⁶ Ω m² at 19° from the normal to the bc plane and 2900 across that direction, with a harmonic mean of 2700. A product of over 999 isn't given as a value, since it is only rough, and the k-mesh's noise can make it far too low.", "With under 0.02 states per eV and atom at the Fermi level the sums are unsure, since the k-meshes may miss or misjudge such small pockets of carriers. The valence and conduction bands overlap by next to nothing, if at all, so the number of carriers depends strongly on the temperature.", "The remaining notes are on the crystal's structure and ground state.", "The crystal lies 22 meV per atom above another structure of this formula, a measured one (COD 2106920) in space group Pca2_1.", "The ground state's bands, in r²SCAN, touch or overlap only slightly, and that functional can close a real gap."]}, "run_times": {"this_property": ["r²SCAN single point with band energies, 25 runs (12 atoms, 96 k-points): from 10 s (bands at 100 k-points) to 63 s (bands at 1,291 k-points) on 16 vCPUs, summing to 18 min.", "BoltzTraP2, band interpolation and Boltzmann transport, 4 runs (12 atoms, 4 bands): from 2 s (100 irreducible k-points) to 16 s (1,860 irreducible k-points) on 4 vCPUs (Intel Xeon), summing to 23 s.", "BoltzTraP2, band interpolation and Boltzmann transport, 2 runs (12 atoms, 4 bands): 58 s (5,254 irreducible k-points) and 12 min (14,200 irreducible k-points) on 32 vCPUs (Intel Xeon).", "Together these used 12 vCPU-hours."]}}